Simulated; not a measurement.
{"material": "amorphous Si₀.₆Ta₀.₄O₁.₆N₀.₄ on monolayer WS₂", "family": "amorphous insulators on monolayer channels", "design": {"channel": "WS2", "host": "Si", "guest": "Ta", "share": 0.4, "nitrogen": 0.2}, "what": "one periodic stack of amorphous Si₀.₆Ta₀.₄O₁.₆N₀.₄ and monolayer WS₂, with two interfaces", "formula": "Ta16W12H8N16O68S24Si24", "method": "A stack is periodic, with one perfect trigonal prismatic sheet of 12 formula units between the two faces of a film of the insulator. The film was melted and quenched alone by the learned potential PET-MAD, with every mass set to 25 u, and four hydrogens on each face, which extra anions balance (two H₂O in an oxide). Restraints kept it within 21 Å, the anions apart, and each hydrogen on an anion near its face. That potential, with D3's dispersion, laid the sheet on the film and set the stack's height. Then r²SCAN+rVV10 relaxed its atoms for up to about eight steps at Γ, and r²SCAN at one other k-point lined up the sheet and the film's middle by the potentials at their atoms. The insulator's edges are medians over 6 cells of the glass alone, which PET-MAD quenched and r²SCAN relaxed. They are from PBE0 with 1/ε∞ of exact exchange, in one snapshot of PET-MAD's zero-point and 300 K vibrations. The sheet is cut from the 2H crystal, as r²SCAN+rVV10 relaxes that. Its edges are the free sheet's in HSE06, each moved as spin–orbit coupling moves r²SCAN's. The code is our DFT code, but for the crystal, the spin–orbit shifts and the glass's ε∞, which are VASP's.", "check_against_measurements": {"summary": "This method failed its check, against 20 barriers for holes by photoemission on MoS₂ and WS₂ of one or more layers. A change of insulator was 1.31 eV off (root mean square), where 0.5 was allowed and predicting no change gives 1.28. The values were 1.0 eV off, and the worst, one each of TiO₂ and ZnO, 2.5 eV. Three changes of channel on silica were 0.95 eV off, against 0.57. Six conduction edges by internal photoemission were from 0.4 eV too low to 1.4 eV too high. These figures are from before hydrogen was tethered to the anions in the melt. The channel's gap, which the barrier for electrons subtracts, is unchecked, as are the density, the permittivity and the bonds.", "properties": {}}, "caveats": ["The barriers rest on the dipoles of the film's faces, which the potential and the assumed amount of hydrogen set, and the standard errors leave that out. The potential feels no long-range field, and nothing keeps a film unpolarised. So a stack's barriers are for the film's middle, between faces whose own can differ by 2 eV. An insulator that is grown on a sheet may meet it quite differently, and its screening of the sheet's gap isn't included.", "A stack has a gap if r²SCAN gives it over 0.3 eV at its one k-point. The others are averaged in, and the mean is unsound if they are the majority.", "By our own rule, a cell is partly crystallised if its cations' strongest Bragg peak is over half a perfect crystal's. Glassy ones have 0.15 to 0.4 of it, and some lie between.", "The hybrid's gaps of these glasses can miss those of real films by about 2 eV either way. Silica's is 9.9 eV against a measured 8.9 (Afanas'ev and Stesmans, 2000).", "The quick quench leaves defects in some films, such as molecules of water, or silicon with under four anions."], "against_photoemission": "This very pair wasn't compared. In the check's SiO₂ on monolayer WS₂, the barrier for holes is 0.97 eV above one group's measured value. In the check's SiO₂ on multilayer WS₂, the insulator's conduction edge over the channel's valence edge is 0.59 eV above one group's measured value, and the barrier for holes is 0.85 eV above one group's measured value. Nitrogen moves the valence edge, and this design may miss by another amount.", "this_stack": {"electron_barrier_ev": 0.03, "hole_barrier_ev": 3.344, "r2scan_gap_at_one_k_point_ev": 1.294}, "mean_of_all_stacks": {"electron_barrier_ev": 1.044, "hole_barrier_ev": 2.334, "percent_with_a_gap": 81.25}, "partly_crystallised": false, "strongest_bragg_peak_of_the_cations": 0.217, "closest_pair_across_without_hydrogen": {"atoms": "S–O", "angstrom": 2.84}, "hydrogens_on_no_anion": 0, "oxygens_with_two_or_more_hydrogens": 0, "silicons_with_under_four_anions": 0, "quench_ps": 13.8, "structure_from_learned_potential": {"lattice_angstrom": [[10.97, 0.0, 0.0], [-5.485, 9.5, 0.0], [0.0, 0.0, 28.034]], "sites_fractional": [["W", 0.189, 0.6872, 0.0566], ["S", 0.8562, 0.3539, 0.9997], ["S", 0.8539, 0.3523, 0.1107], ["W", 0.3553, 0.0203, 0.0557], ["S", 0.0227, 0.686, 0.0003], ["S", 0.0204, 0.6867, 0.1112], ["W", 0.188, 0.1869, 0.0553], ["S", 0.8549, 0.8534, 0.9997], ["S", 0.8546, 0.8534, 0.1112], ["W", 0.3561, 0.5202, 0.0563], ["S", 0.0217, 0.1879, 0.9997], ["S", 0.0219, 0.1883, 0.111], ["W", 0.5224, 0.8539, 0.056], ["S", 0.1907, 0.5225, 0.0015], ["S", 0.189, 0.5195, 0.1118], ["W", 0.5212, 0.353, 0.0552], ["S", 0.1883, 0.0197, 0.9998], ["S", 0.188, 0.0206, 0.111], ["W", 0.6884, 0.6866, 0.0555], ["S", 0.3547, 0.3544, 0.9997], ["S", 0.3546, 0.3522, 0.1112], ["W", 0.8555, 0.0205, 0.0556], ["S", 0.5214, 0.6868, 0.0002], ["S", 0.5226, 0.687, 0.1117], ["W", 0.6881, 0.1863, 0.0551], ["S", 0.3545, 0.8525, 0.0005], ["S", 0.3557, 0.8544, 0.1118], ["W", 0.8544, 0.5192, 0.0555], ["S", 0.5212, 0.1863, 0.9994], ["S", 0.5222, 0.1874, 0.111], ["W", 0.0214, 0.8536, 0.0555], ["S", 0.6886, 0.5201, 0.9997], ["S", 0.688, 0.5197, 0.1111], ["W", 0.022, 0.3539, 0.0557], ["S", 0.6888, 0.0198, 0.9998], ["S", 0.6893, 0.0214, 0.1113], ["Ta", 0.8022, 0.0407, 0.5784], ["O", 0.9617, 0.8755, 0.6982], ["Si", 0.2348, 0.9983, 0.4254], ["O", 0.6394, 0.5467, 0.6747], ["O", 0.7276, 0.4396, 0.8357], ["O", 0.1818, 0.3548, 0.7225], ["O", 0.8352, 0.9365, 0.6259], ["O", 0.0025, 0.1357, 0.5659], ["O", 0.7233, 0.1163, 0.6185], ["N", 0.2199, 0.6434, 0.7336], ["Ta", 0.6651, 0.7741, 0.3148], ["Ta", 0.3024, 0.8316, 0.7428], ["Si", 0.0471, 0.2242, 0.42], ["O", 0.0603, 0.9044, 0.431], ["Ta", 0.5735, 0.1035, 0.6577], ["N", 0.5325, 0.9659, 0.8886], ["Ta", 0.3842, 0.4555, 0.5198], ["Si", 0.0609, 0.4607, 0.2468], ["Ta", 0.1601, 0.5304, 0.8645], ["Si", 0.6888, 0.4334, 0.6709], ["O", 0.0459, 0.6387, 0.4709], ["Si", 0.4345, 0.8262, 0.8539], ["Si", 0.4097, 0.8743, 0.4578], ["O", 0.9241, 0.8489, 0.5065], ["N", 0.2868, 0.742, 0.5973], ["O", 0.7765, 0.1411, 0.5247], ["O", 0.3435, 0.4893, 0.4583], ["O", 0.1663, 0.8889, 0.7622], ["Si", 0.8334, 0.3796, 0.8354], ["O", 0.7171, 0.4363, 0.3238], ["Ta", 0.6439, 0.6642, 0.7297], ["Si", 0.7005, 0.5713, 0.8343], ["Si", 0.9394, 0.9324, 0.4558], ["Si", 0.6778, 0.9293, 0.4125], ["O", 0.726, 0.0837, 0.4358], ["O", 0.2211, 0.5793, 0.2593], ["O", 0.8355, 0.819, 0.2978], ["O", 0.0099, 0.1016, 0.4588], ["O", 0.348, 0.751, 0.4986], ["N", 0.699, 0.948, 0.3529], ["Ta", 0.027, 0.7547, 0.5195], ["N", 0.4729, 0.3942, 0.377], ["O", 0.1801, 0.2473, 0.6368], ["Ta", 0.0658, 0.5233, 0.4244], ["Si", 0.675, 0.1375, 0.482], ["O", 0.1948, 0.1159, 0.7146], ["Si", 0.8173, 0.1135, 0.3371], ["O", 0.3045, 0.5261, 0.5648], ["Si", 0.4459, 0.5776, 0.8147], ["Si", 0.1592, 0.1743, 0.5847], ["O", 0.8521, 0.5306, 0.5385], ["O", 0.2852, 0.7207, 0.8825], ["O", 0.5623, 0.2695, 0.6591], ["O", 0.8039, 0.2768, 0.8807], ["O", 0.0326, 0.3493, 0.4471], ["N", 0.4285, 0.0114, 0.5943], ["O", 0.9602, 0.112, 0.6952], ["O", 0.2094, 0.5122, 0.6528], ["O", 0.8694, 0.1078, 0.284], ["Si", 0.0177, 0.1605, 0.2567], ["Si", 0.1215, 0.9461, 0.716], ["O", 0.9262, 0.4784, 0.3793], ["O", 0.7615, 0.2261, 0.3388], ["Si", 0.8367, 0.3939, 0.3311], ["O", 0.8181, 0.293, 0.7869], ["Ta", 0.2148, 0.8824, 0.6111], ["N", 0.9903, 0.0425, 0.2136], ["Ta", 0.4433, 0.8655, 0.5547], ["O", 0.278, 0.4841, 0.8304], ["O", 0.0403, 0.4887, 0.5852], ["Si", 0.1527, 0.4834, 0.7074], ["Si", 0.5639, 0.423, 0.3238], ["Ta", 0.3588, 0.116, 0.537], ["O", 0.3031, 0.4429, 0.3249], ["O", 0.4387, 0.2792, 0.2976], ["N", 0.5755, 0.517, 0.5088], ["O", 0.5495, 0.6724, 0.3743], ["O", 0.5055, 0.7314, 0.8419], ["O", 0.1971, 0.8856, 0.6777], ["O", 0.0043, 0.5, 0.1993], ["O", 0.9509, 0.1747, 0.3733], ["N", 0.5, 0.0164, 0.4962], ["O", 0.1361, 0.1726, 0.2962], ["O", 0.7486, 0.6534, 0.7832], ["Ta", 0.6635, 0.4071, 0.5129], ["Ta", 0.3854, 0.5576, 0.2646], ["O", 0.7158, 0.1795, 0.705], ["O", 0.0878, 0.4092, 0.9114], ["O", 0.309, 0.1089, 0.4686], ["N", 0.2873, 0.2627, 0.5414], ["O", 0.2938, 0.8874, 0.4251], ["O", 0.9537, 0.4434, 0.29], ["O", 0.9805, 0.4042, 0.7085], ["Si", 0.9301, 0.5453, 0.5913], ["O", 0.5727, 0.5584, 0.296], ["O", 0.6178, 0.875, 0.5621], ["O", 0.8089, 0.4694, 0.6298], ["O", 0.7824, 0.873, 0.4345], ["N", 0.543, 0.2654, 0.5515], ["O", 0.3935, 0.8662, 0.8019], ["Ta", 0.3883, 0.5082, 0.3905], ["O", 0.2318, 0.5842, 0.395], ["O", 0.6957, 0.2928, 0.4671], ["O", 0.0613, 0.3154, 0.2363], ["Si", 0.825, 0.3267, 0.731], ["N", 0.4683, 0.5925, 0.7561], ["N", 0.7067, 0.8498, 0.7116], ["O", 0.5131, 0.8405, 0.427], ["O", 0.2613, 0.0743, 0.3736], ["Si", 0.8583, 0.9425, 0.6842], ["O", 0.3788, 0.4655, 0.2138], ["O", 0.2143, 0.8879, 0.5248], ["O", 0.5324, 0.5108, 0.8408], ["O", 0.7896, 0.6732, 0.8785], ["N", 0.5391, 0.7603, 0.2623], ["O", 0.9971, 0.5095, 0.8346], ["O", 0.2039, 0.2844, 0.3984], ["N", 0.1977, 0.0412, 0.5903], ["N", 0.0225, 0.7248, 0.5884], ["O", 0.4518, 0.9525, 0.6969], ["Si", 0.2096, 0.5647, 0.6001], ["Si", 0.1308, 0.2116, 0.6925], ["Ta", 0.2849, 0.2348, 0.34], ["O", 0.7581, 0.4277, 0.7211], ["H", 0.943, 0.9419, 0.2256], ["H", 0.5494, 0.8323, 0.2377], ["H", 0.0675, 0.0606, 0.1903], ["H", 0.0237, 0.5949, 0.195], ["H", 0.6227, 0.0525, 0.8787], ["H", 0.4891, 0.9858, 0.9171], ["H", 0.7723, 0.7491, 0.8852], ["H", 0.8867, 0.2979, 0.8995]]}, "structure_after_r2scan": {"lattice_angstrom": [[10.97, 0.0, 0.0], [-5.485, 9.5, 0.0], [0.0, 0.0, 28.034]], "sites_fractional": [["W", 0.2401, 0.6896, 0.0544], ["S", 0.905, 0.3551, 0.9984], ["S", 0.9049, 0.3546, 0.1096], ["W", 0.4059, 0.0229, 0.0542], ["S", 0.0731, 0.6887, 0.998], ["S", 0.0726, 0.6903, 0.1095], ["W", 0.24, 0.1901, 0.0537], ["S", 0.9057, 0.8562, 0.9978], ["S", 0.9065, 0.8564, 0.1096], ["W", 0.4068, 0.523, 0.055], ["S", 0.073, 0.1905, 0.9977], ["S", 0.0738, 0.1909, 0.1093], ["W", 0.5732, 0.8562, 0.0544], ["S", 0.2424, 0.5242, 0.999], ["S", 0.239, 0.5227, 0.1107], ["W", 0.5729, 0.3562, 0.0541], ["S", 0.24, 0.0232, 0.9977], ["S", 0.2388, 0.023, 0.1098], ["W", 0.7396, 0.6893, 0.054], ["S", 0.4068, 0.3576, 0.9981], ["S", 0.4062, 0.3551, 0.1102], ["W", 0.9064, 0.0232, 0.0538], ["S", 0.5724, 0.6892, 0.9984], ["S", 0.5739, 0.69, 0.1106], ["W", 0.7387, 0.1885, 0.054], ["S", 0.4063, 0.8558, 0.9985], ["S", 0.4065, 0.8566, 0.1104], ["W", 0.9054, 0.522, 0.054], ["S", 0.5724, 0.1893, 0.998], ["S", 0.5727, 0.1894, 0.1101], ["W", 0.0729, 0.8566, 0.0535], ["S", 0.7393, 0.5227, 0.9979], ["S", 0.7394, 0.5226, 0.1101], ["W", 0.0731, 0.3571, 0.0539], ["S", 0.7391, 0.0222, 0.998], ["S", 0.7403, 0.0231, 0.1102], ["Ta", 0.7889, 0.0394, 0.5788], ["O", 0.9378, 0.8701, 0.7006], ["Si", 0.2189, 0.9928, 0.4267], ["O", 0.6201, 0.5415, 0.674], ["O", 0.7153, 0.4504, 0.8328], ["O", 0.1645, 0.3502, 0.7234], ["O", 0.8272, 0.9373, 0.6254], ["O", 0.9888, 0.1358, 0.5646], ["O", 0.7148, 0.1157, 0.6211], ["N", 0.2011, 0.6401, 0.736], ["Ta", 0.6504, 0.7683, 0.3148], ["Ta", 0.2846, 0.8295, 0.7427], ["Si", 0.0305, 0.2192, 0.4208], ["O", 0.045, 0.8938, 0.4353], ["Ta", 0.5661, 0.1035, 0.6605], ["N", 0.5394, 0.9831, 0.8833], ["Ta", 0.3695, 0.4539, 0.5211], ["Si", 0.0465, 0.4576, 0.2489], ["Ta", 0.1535, 0.5535, 0.8643], ["Si", 0.6753, 0.4328, 0.6712], ["O", 0.0312, 0.6343, 0.472], ["Si", 0.4326, 0.8399, 0.8517], ["Si", 0.3945, 0.8705, 0.4591], ["O", 0.9067, 0.8468, 0.5092], ["N", 0.2725, 0.7408, 0.5985], ["O", 0.7605, 0.1433, 0.5267], ["O", 0.3229, 0.482, 0.46], ["O", 0.1462, 0.8831, 0.7627], ["Si", 0.8269, 0.3974, 0.8362], ["O", 0.7011, 0.4301, 0.3261], ["Ta", 0.6236, 0.6646, 0.7272], ["Si", 0.6832, 0.5787, 0.8323], ["Si", 0.9235, 0.926, 0.4576], ["Si", 0.6617, 0.922, 0.4141], ["O", 0.7111, 0.0758, 0.4382], ["O", 0.2068, 0.5738, 0.2628], ["O", 0.8233, 0.8187, 0.3005], ["O", 0.9964, 0.0954, 0.4588], ["O", 0.3317, 0.7478, 0.5002], ["N", 0.6811, 0.9408, 0.3547], ["Ta", 0.0131, 0.7531, 0.5191], ["N", 0.4559, 0.3886, 0.3793], ["O", 0.1603, 0.242, 0.6372], ["Ta", 0.0502, 0.5169, 0.4257], ["Si", 0.6595, 0.1339, 0.4829], ["O", 0.1739, 0.1097, 0.7147], ["Si", 0.7984, 0.1063, 0.3384], ["O", 0.2943, 0.5268, 0.5673], ["Si", 0.4297, 0.5841, 0.8127], ["Si", 0.1435, 0.1713, 0.5847], ["O", 0.8382, 0.5276, 0.5396], ["O", 0.2848, 0.7432, 0.8812], ["O", 0.5522, 0.2676, 0.6592], ["O", 0.7979, 0.2993, 0.8827], ["O", 0.0155, 0.3426, 0.4489], ["N", 0.4126, 0.0104, 0.593], ["O", 0.9406, 0.1091, 0.6961], ["O", 0.1988, 0.5133, 0.6548], ["O", 0.8507, 0.1013, 0.2855], ["Si", 0.9985, 0.155, 0.2577], ["Si", 0.099, 0.9397, 0.7171], ["O", 0.9086, 0.4694, 0.3815], ["O", 0.7412, 0.2179, 0.3407], ["Si", 0.8198, 0.3859, 0.3328], ["O", 0.8128, 0.3041, 0.7891], ["Ta", 0.2015, 0.8822, 0.6116], ["N", 0.9722, 0.0384, 0.2147], ["Ta", 0.429, 0.8634, 0.556], ["O", 0.2635, 0.4967, 0.8296], ["O", 0.0279, 0.4871, 0.5868], ["Si", 0.1383, 0.4812, 0.709], ["Si", 0.5479, 0.4166, 0.3265], ["Ta", 0.3483, 0.1152, 0.5374], ["O", 0.2882, 0.4345, 0.3259], ["O", 0.4221, 0.2746, 0.2998], ["N", 0.5591, 0.5096, 0.5077], ["O", 0.5287, 0.6667, 0.3743], ["O", 0.4984, 0.7407, 0.8387], ["O", 0.1742, 0.8813, 0.6777], ["O", 0.9895, 0.5061, 0.2041], ["O", 0.9332, 0.1697, 0.3745], ["N", 0.4844, 0.0139, 0.4968], ["O", 0.116, 0.1647, 0.2976], ["O", 0.7295, 0.6599, 0.7806], ["Ta", 0.6511, 0.4033, 0.5128], ["Ta", 0.3713, 0.553, 0.2663], ["O", 0.7005, 0.1791, 0.709], ["O", 0.0851, 0.4412, 0.913], ["O", 0.2937, 0.1052, 0.4696], ["N", 0.2753, 0.2618, 0.5428], ["O", 0.2806, 0.8842, 0.4255], ["O", 0.9372, 0.4329, 0.2924], ["O", 0.9653, 0.4019, 0.708], ["Si", 0.918, 0.5449, 0.5918], ["O", 0.5592, 0.5531, 0.2986], ["O", 0.6053, 0.8737, 0.5627], ["O", 0.7974, 0.4711, 0.6307], ["O", 0.7672, 0.8651, 0.4354], ["N", 0.5347, 0.263, 0.5526], ["O", 0.3855, 0.8746, 0.7993], ["Ta", 0.3711, 0.5024, 0.3921], ["O", 0.2136, 0.5757, 0.3948], ["O", 0.6792, 0.2876, 0.4666], ["O", 0.0456, 0.3113, 0.2383], ["Si", 0.8135, 0.3304, 0.7331], ["N", 0.4491, 0.5947, 0.7537], ["N", 0.6806, 0.85, 0.7079], ["O", 0.4977, 0.8326, 0.4299], ["O", 0.2384, 0.067, 0.3752], ["Si", 0.8382, 0.94, 0.6844], ["O", 0.3593, 0.46, 0.2155], ["O", 0.2005, 0.8849, 0.5253], ["O", 0.5145, 0.5141, 0.8384], ["O", 0.7729, 0.6824, 0.8758], ["N", 0.5298, 0.7561, 0.2613], ["O", 0.9884, 0.5298, 0.8342], ["O", 0.1875, 0.2817, 0.399], ["N", 0.1822, 0.0387, 0.5892], ["N", 0.0111, 0.724, 0.5881], ["O", 0.4324, 0.9499, 0.6955], ["Si", 0.1971, 0.564, 0.602], ["Si", 0.1113, 0.2071, 0.6931], ["Ta", 0.2655, 0.2286, 0.3406], ["O", 0.7451, 0.4293, 0.7216], ["H", 0.9328, 0.9376, 0.2256], ["H", 0.5622, 0.8029, 0.2288], ["H", 0.0411, 0.063, 0.1877], ["H", 0.0492, 0.595, 0.1888], ["H", 0.6342, 0.062, 0.8727], ["H", 0.5002, 0.0147, 0.91], ["H", 0.7537, 0.7561, 0.8841], ["H", 0.8791, 0.3232, 0.9028]]}, "definitions": "The barrier for holes is the channel's valence edge less the insulator's, and that for electrons is the insulator's conduction edge less the channel's. By our own rule, the glass's valence edge passes over one filled level for every 20 anions, which in oxides usually puts it 0.2 to 0.7 eV under the highest, and with nitrogen can put it further. Its conduction edge passes over up to as many empty levels that are spread over fewer than ten atoms.", "run_times": ["r²SCAN and HSE06 on the channel in our DFT code, 2 runs (3 to 12 atoms): 22 to 28 s each on 16 vCPUs (AMD EPYC, Intel Xeon).", "melt, quench and vibrations of the glass with PET-MAD, 6 runs (105 atoms): 845 to 952 s each on 4 vCPUs (Intel Xeon).", "r²SCAN relaxation of the glass in our DFT code, 6 runs (105 atoms): 141 to 367 s each on 16 vCPUs (AMD EPYC, Intel Xeon).", "levels of the glass in our DFT code, once with HSE06 and twice with dielectric-dependent PBE0, 6 runs (105 atoms): 187 to 433 s each on 16 vCPUs (AMD EPYC, Intel Xeon).", "melt and quench of the film with PET-MAD, 16 runs (132 atoms): 909 to 2,405 s each on 4 vCPUs (AMD EPYC, Intel Xeon).", "relaxation of the sheet on the film with PET-MAD and D3, 16 runs (168 atoms): 237 to 1,228 s each on 4 vCPUs (AMD EPYC, Intel Xeon).", "r²SCAN+rVV10 relaxation of the stack in our DFT code, 16 runs (168 atoms): 63 to 163 s each on 16 vCPUs (AMD EPYC, Intel Xeon)."]}